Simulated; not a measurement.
{"formula": "Ta2.5Nb2.5Si3", "space_group": "I4/mcm", "property": "random alloy", "of": {"alloy": "(Ta1-xNbx)5Si3", "x": 0.5}, "method": {"name": "r²SCAN on a special quasirandom cell of 64 atoms, at 0 K and without the entropy of mixing", "program": "The DFT code, and icet 4.0 for the arrangement", "known_error": "We have no test on such alloys, and in our tests on eight alloys of two metals, the mixing energy missed the measured or fitted one by 17 meV per atom on average, and by 48 in Cu–Au."}, "notes": ["Neither end member was found to have moments, and the cell was calculated without spin.", "Ta is spread evenly over 2 kinds of site, though real atoms may prefer one.", "The formation energy is relative to bcc Ta, bcc Nb and diamond Si."], "structure": {"cell": {"a": 6.557, "c": 11.866}, "sites": [[{"Ta": 0.5, "Nb": 0.5}, "4c", 0, 0, 0], [{"Ta": 0.5, "Nb": 0.5}, "16l", 0.1658, 0.6658, 0.1493], ["Si", "4a", 0, 0, 0.25], ["Si", "8h", 0.3709, 0.8709, 0]], "relaxed_in": "r²SCAN", "starting_structure": "one between the relaxed Ta5Si3 and Nb5Si3, both begun in the structure of Ta5Si3, which is a measured one from the Crystallography Open Database"}, "values": {"mixing_energy_meV_per_atom": -1.6, "interaction_parameter_eV_per_shared_site": -0.01, "formation_energy_eV_per_atom": -0.705, "density_g_per_cm3": 10.01, "volume_Å3_per_atom": 15.94, "volume_above_vegards_law_percent": 0.0}, "ground_state": {"method": "r²SCAN", "program": "dft", "energy_above_hull_meV_per_atom": 6}, "notes_on_the_results": {"notes": ["Among measured and predicted phases the hull is of TaNb4Si3 (I4/mcm) and Ta5Si3 (I4/mcm), and lies 8 meV per atom below the end members in this structure, from which the mixing energy is taken.", "The mixing energy takes the end members on the cell's own k-points, and would be −1.7 meV per atom with them on their usual meshes. In our tests on small cells of metals, the k-points left errors of up to 4 meV per atom in the mixing energy.", "The structure is the supercell's average, in Ta5Si3's symmetry, and the atoms lie up to 0.02 Å from its sites. A learned potential took the relaxation's first steps, and DFT finished it.", "Another structure of this formula, one from Alexandria in space group Cm, lies 48 meV per atom above the crystal."]}, "run_times": {"this_property": ["r²SCAN single point, 4 runs (16 atoms): from 9 s (36 k-points, spin-polarised) to 16 s (147 k-points, spin-polarised, light settings) on 4 vCPUs (AMD EPYC), summing to 50 s.", "r²SCAN single point (16 atoms, 432 k-points): 8 s on 16 vCPUs (AMD EPYC).", "r²SCAN relaxation, 2 runs (16 atoms): 9 s (144 k-points, 5 steps) and 10 s (432 k-points, 3 steps) on 16 vCPUs (AMD EPYC).", "r²SCAN single point with band energies (16 atoms, 200 k-points, bands at 90 k-points): 10 s on 16 vCPUs (AMD EPYC).", "r²SCAN single point with density of states (16 atoms, 75 k-points, 600-point k-mesh for the density of states): 9 s on 16 vCPUs (AMD EPYC).", "r²SCAN+SOC single point with density of states (16 atoms, 75 k-points, 600-point k-mesh for the density of states): 17 s on 16 vCPUs (AMD EPYC).", "The learned potential PET-MAD, first guess at the structure, which DFT may not use (16 atoms): 11 s on 4 vCPUs (AMD EPYC).", "r²SCAN single point, 4 runs (16 atoms): from 8 s (147 k-points, light settings) to 23 s (147 k-points, spin-polarised, light settings) on 4 vCPUs (AMD EPYC), summing to 54 s.", "r²SCAN single point, 4 runs: from 6 s (16 atoms, 432 k-points) to 3.6 min (64 atoms, 120 k-points) on 16 vCPUs (AMD EPYC), summing to 5.2 min.", "r²SCAN relaxation, 2 runs (5 steps): 9 s (16 atoms, 144 k-points) and 3.3 min (64 atoms, 48 k-points) on 16 vCPUs (AMD EPYC).", "r²SCAN single point with band energies (16 atoms, 200 k-points, bands at 90 k-points): 12 s on 16 vCPUs (AMD EPYC).", "The learned potential PET-MAD, relaxations of the shaken end members, with the choice of their supercell, 2 runs: 39 s (64 atoms) and 63 s (128 atoms) on 4 vCPUs (AMD EPYC).", "HSE06 single point with band energies, 2 runs (16 atoms, 75 k-points, bands at 8 k-points): 29 to 32 s each on 16 vCPUs (AMD EPYC).", "icet and the learned potential PET-MAD, search for a special quasirandom structure, and its relaxation to start DFT from (64 atoms): 33 s on 4 vCPUs (Intel Xeon).", "Together these used 3.2 vCPU-hours.", "Of these, the runs added for a random alloy's supercell (methods run: r²SCAN, a learned potential, HSE06) used 3.1 vCPU-hours.", "A calculation may also rest on runs that weren't added for it.", "Its runs, timed or not, include those on its pure end members."]}}